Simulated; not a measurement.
{"step": "Ru(Me-amd)* + H* → Ru* + HMe-amd*", "abbreviations": {"HMe-amd": "N,N'-dimethylacetamidine, C4H10N2", "Me-amd": "N,N'-dimethylacetamidinate, C4H9N2"}, "face": "Ru(10-15)", "about": "Part of a network of reactions for the thermal atomic layer deposition of Ru on itself. The slab was cut from the crystal at rev-vdW-DF2's lattice (a = 2.711, c = 4.276 Å), and is 7.2 Å thick, with its lowest 50% of atoms held. It has narrow (0001) terraces, between steps of both close-packed sorts. In rev-vdW-DF2's tests of this slab with Cl, CO and an adatom, a finer k-mesh than the energies' moved an energy of adsorption by up to 0.01 eV (0.6%), a wider cell (where the site was the same) by 0.01 eV (0.6%), and more held layers by 0.13 eV (7.0%), where the percentages are of those energies' mean size.", "method": "Plane-wave PAW DFT in our DFT code. rev-vdW-DF2 made the structures and vibrations, from starts that learned potentials proposed, and r²SCAN+rVV10, optB88-vdW and RPBE are single points on those structures. optB88-vdW is close kin to rev-vdW-DF2, so their agreement shows little, and RPBE has no dispersion, so it binds large fragments too weakly. A star marks what is adsorbed. Each fragment is alone in its cell on a clean face, where a film that grows is crowded and rough. Energies are electronic, with no zero-point energy unless they say so. The slab is Ru80, with its lowest 40 atoms held, in a cell of 1.35 nm² by 25 Å, with a dipole correction. Its k-mesh is 2×2 shifted for structures and 3×3 for energies, which are extrapolated from a Gaussian smearing of 0.2 eV. Each energy had a search for lower electronic states. rev-vdW-DF2's also tested for a magnet, and the other methods have spin only where it found one. Wavenumbers are with the slab held still, so by the reduced mass the stretch of a bond to one of its atoms is too low, by up to about half where that atom is much the lighter. Reactants and products are each at their lowest found, and apart, from runs that aren't among those timed here. Atoms count as bonded within 1.22 times the sum of their covalent radii plus 0.1 Å, and hollows of different stacking aren't told apart.", "search": "The learned potential PET-MAD began 64 scans, and refined the lowest. Another learned potential climbed from 32 copies of the lowest tops. DFT tried 3 of the lowest paths, and a lower one may exist. Moves between sites and conformers are taken to be faster than the step. One calculator jumped between all these structures, which is the likely cause of any warning on its trajectory's energy.", "known_errors": ["Against 15 barriers of small molecules on Ru, Rh, Ir and NiAl, derived from measurements (three are those of functionals that match molecular beams, one of them RPBE), the mean absolute error was 0.41 eV (46% of the mean size) in rev-vdW-DF2, 0.50 (55%) in r²SCAN+rVV10, 0.35 (39%) in optB88-vdW and 0.16 (18%) in RPBE. On average rev-vdW-DF2 put the 7 from the gas 0.56 eV (77%) too low, the 5 splittings on the surface 0.29 eV (31%) too low and the 3 recombinations 0.28 eV (22%) too high. In rev-vdW-DF2, 29 differences between them of over 0.2 eV (0.87 on average) were 58% off, and 86% had the right sign. So rev-vdW-DF2 missed our pass mark (0.2 eV and 25%, with differences under 50% off and 85% right in sign). RPBE met it. Trends between faces are barely tested. No measured case had a halogen, a precursor or a large ligand, or was on Mo or a silicide.", "In all 26 whole reactions that were checked against tabulated enthalpies (of metal halides, carbonyls and RuO₄), all four methods put the way from the gaseous precursor to the film too far uphill, by a mean 1.6 to 1.9 eV a molecule (47% to 57% of the mean size). Their spread doesn't show this error, and how it's shared among the steps is unknown.", "A random 162 steps were searched again on PET-MAD alone, about three times as hard and from another seed. In rev-vdW-DF2 its top was over 0.1 eV lower (about 14% of a typical barrier) in 24, and that much higher in 11. Only 10 of the lower ones were converged saddles that lead to the products, and those were at most 0.5 eV lower.", "As a test of the program alone, VASP made r²SCAN+rVV10 single points on the same structures for 1099 steps of smaller fragments without spin. Its barriers differed from our DFT code's by a mean 0.004 eV (0.6% of their mean size), and by at most 0.03."], "outcome": "The top is a saddle that was converged on DFT's forces, with a negative curvature along its mode. DFT relaxations from its two sides gave the structures before and after it. Those could stop at 0.05 eV/Å, so either may be a shelf and no true minimum. It's the highest point of a path of several stages, not all of which DFT followed.", "top_above_the_reactants_eV": {"r²SCAN+rVV10": 1.75, "optB88-vdW": 1.7, "RPBE": 2.15}, "reaction_energy_eV": {"rev-vdW-DF2": 0.24, "r²SCAN+rVV10": 0.32, "optB88-vdW": 0.28, "RPBE": 0.45, "range": "0.21 eV, 65% of their mean size (0.08 eV without RPBE)", "signs": "agree"}, "rates": {"about": "By transition-state theory, at kT/h over the highest in free energy of the top and the two sides, with no tunnelling, diffusion or count of equivalent paths. Where two fragments meet, a constant is per site, and is to be multiplied by both coverages. The adsorbate's atoms vibrate harmonically on a rigid slab, with imaginary modes and those under 50 cm⁻¹ raised to that, which understates the entropy of what is loosely bound.", "°C": [200, 300, 400], "forward": {"rev-vdW-DF2_zero_point_change_to_the_top_eV": -0.09, "rev-vdW-DF2_prefactor_over_the_top_at_300_°C_per_s": "3.7e+11", "log10_rate_constant_per_s": {"rev-vdW-DF2": [-4.6, -1.8, 0.2], "r²SCAN+rVV10": [-6.1, -3.0, -0.8], "optB88-vdW": [-5.6, -2.6, -0.4], "RPBE": [-10.3, -6.5, -3.8], "range": [5.7, 4.7, 4.0], "range_without_RPBE": [1.5, 1.2, 1.0]}}, "backward": {"rev-vdW-DF2_zero_point_change_to_the_top_eV": -0.25, "rev-vdW-DF2_prefactor_over_the_top_at_300_°C_per_s": "3.2e+12", "log10_rate_constant_per_s": {"rev-vdW-DF2": [0.6, 2.7, 4.2], "r²SCAN+rVV10": [-0.2, 2.1, 3.7], "optB88-vdW": [0.0, 2.2, 3.8], "RPBE": [-3.0, -0.2, 1.7], "range": [3.6, 2.9, 2.5], "range_without_RPBE": [0.8, 0.6, 0.5]}}}, "in_rev-vdW-DF2": {"apart": {"Ru(Me-amd)*": "Ru to 5 Ru; N to 1 Ru (×2)", "H*": "H to 2 Ru", "Ru*": "Ru to 5 Ru", "HMe-amd*": "N to 2 Ru; C to 1 Ru; N to 1 Ru"}, "along_the_path": {"before": {"eV_against_the_top_on_the_structures_mesh": -1.21, "parting_Ru1–N12_Å": 2.16, "forming_N6–H17_Å": 5.16, "bonded": "Ru to 5 Ru; N to 2 Ru; C to 1 Ru; N to 1 Ru; H to 2 Ru"}, "top": {"eV_against_the_top_on_the_structures_mesh": 0.0, "parting_Ru1–N12_Å": 2.13, "forming_N6–H17_Å": 1.68, "bonded": "Ru to 5 Ru; N to 1 Ru (×2); C to 1 Ru"}, "after": {"eV_against_the_top_on_the_structures_mesh": -0.87, "parting_Ru1–N12_Å": 2.16, "forming_N6–H17_Å": 1.04, "bonded": "Ru to 5 Ru; N to 1 Ru (×2); C to 1 Ru"}}, "at_the_top": {"bonds_to_the_slab_Å": {"Ru1–Ru(s)": [2.54, 2.56, 2.63, 2.64, 2.65], "N6–Ru(s)": [2.04], "C7–Ru(s)": [2.27], "N12–Ru(s)": [2.11]}, "own_bonds_Å": {"C2–N6": 1.46, "N6–C7": 1.44, "C7–C8": 1.52, "Ru1–N12": 2.13, "C7–N12": 1.47, "N12–C13": 1.46, "Ru1–H17": 1.7}, "bader_charge_e": -0.49, "bader_charges_e": {"Ru1": 0.14, "C2": 0.32, "N6": -0.94, "C7": 0.49, "C8": 0.02, "N12": -0.95, "C13": 0.31}, "work_function_eV": {"clean": 4.87, "with_it": 4.17}, "d_band_centre_of_the_bonded_atoms_when_clean_eV": -1.45, "largest_move_of_a_slab_atom_Å": 0.11, "wavenumbers_cm-1": "782i 89 106 114 135 154 165 189 211 251 256 289 305 315 335 362 402 481 544 585 609 714 835 983 1003 1038 1059 1069 1086 1116 1140 1197 1337 1342 1354 1380 1388 1407 1415 1421 1433 1444 2640 2880 2894 2934 2943 2977 2993 3000 3025", "structure_Å": "Ru1 0.00 0.00 0.63; C2 -1.77 3.33 2.14; H3 -1.05 4.01 1.66; H4 -1.32 2.93 3.07; H5 -2.67 3.92 2.40; N6 -2.06 2.25 1.20; C7 -2.81 1.10 1.64; C8 -3.48 1.21 3.00; H9 -2.75 1.21 3.83; H10 -4.17 0.37 3.17; H11 -4.06 2.14 3.06; N12 -1.99 -0.09 1.40; C13 -2.30 -1.25 2.24; H14 -3.36 -1.59 2.10; H15 -2.17 -1.02 3.31; H16 -1.64 -2.08 1.97; H17 -0.56 1.60 0.80; Ru(s) 0.11 -1.39 -1.48; Ru(s) -0.20 1.39 -1.50; Ru(s) -2.28 -0.30 -0.68; Ru(s) 2.29 -1.08 -0.11; Ru(s) 2.00 1.55 -0.11; Ru(s) -2.56 2.50 -0.76; Ru(s) -4.44 0.91 0.08"}}, "run_times": ["a search for a fragment's poses with the learned potential PET-MAD (96 atoms): 1,435 s on 16 vCPUs (Intel Xeon).", "a search for a step's saddles with the learned potential PET-MAD (97 atoms): 8,112 s on 16 vCPUs (Intel Xeon).", "rev-vdW-DF2 search for a saddle and its ends in our DFT code, with the learned potential PET-MAD choosing the steps, 2 runs (97 atoms): 1,563 to 2,533 s each on 16 vCPUs (AMD EPYC, Intel Xeon).", "rev-vdW-DF2 relaxation of a slab in our DFT code (80 atoms): 45 s on 16 vCPUs (AMD EPYC).", "rev-vdW-DF2 single point on a slab in our DFT code, with a search for lower electronic states, 3 runs (80 to 97 atoms): 31 to 498 s each on 16 vCPUs (AMD EPYC).", "r²SCAN+rVV10 single point on a slab in our DFT code, with a search for lower electronic states, 2 runs (80 to 97 atoms): 170 to 224 s each on 16 vCPUs (AMD EPYC).", "optB88-vdW single point on a slab in our DFT code, with a search for lower electronic states, 2 runs (80 to 97 atoms): 45 to 83 s each on 16 vCPUs (AMD EPYC, Intel Xeon).", "RPBE single point on a slab in our DFT code, with a search for lower electronic states, 2 runs (80 to 97 atoms): 39 to 67 s each on 16 vCPUs (AMD EPYC).", "searches for saddles and their ends with a learned potential, and not DFT (97 atoms): 14 s on one shared H100.", "rev-vdW-DF2 force constants of an adsorbate by finite differences in our DFT code, 3 runs (97 atoms): 806 to 1,276 s each on 16 vCPUs (AMD EPYC, Intel Xeon)."]}